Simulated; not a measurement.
{"material": "amorphous Ti₅₆Ba₂₅Nb₁₄Ga₅ oxide", "family": "optical oxide films and glasses", "design": {"base": "Ti", "second": "Nb", "second_percent": 14, "third": "Ba", "third_percent": 25, "fourth": "Ga", "fourth_percent": 5}, "nominal_atomic_percent": {"Ba": 8.94, "Ga": 1.79, "Nb": 5.01, "O": 64.22, "Ti": 20.04}, "method": "One cell of this glass, which learned potentials quenched from the melt and DFT then relaxed. One cell's values scatter about the glass's. Springs kept the hot anions from pairing. So fast a quench leaves more disorder than a real glass has, and the composition may really crystallise or unmix. VASP then calculated the cells in r²SCAN+rVV10 at one k-point, without spin. A cell counts as relaxed if no force is over 0.15 eV/Å. A learned potential proposes how the ions follow a strain or a field, and directions in which it slides are pinned. That can leave one cell's modulus a fifth too high. The moduli are Voigt's averages, an upper bound. Neighbours are counted within 1.32 times the cation's usual distance to its three nearest anions, and their means are over the cations. The mean bond length averages each kind of bond's median. The formation energy is from the elements' crystals and molecules, whose runs had their own cutoff and k-meshes, with no correction. The electrons' responses are plain r²SCAN's. The spectrum is of independent electrons on a finer mesh, with the empty bands raised by HSE06's shift. Tauc's line is fitted where α is 30,000 to 200,000 per cm, and no gap is given where it ends well below the cells' lowest transitions. The index is at 633 nm, from ε∞ in a finite field, with that spectrum's dispersion.", "check_against_measurements": {"summary": "Against measurements on dense films and bulk glasses of oxides and oxynitrides, this method's mean error, and its root-mean-square error in a change, were: density 1% low and 5% (45 cases); Young's modulus 18% low and 21% (29 cases); index 1% high and 3% (34 cases); dielectric constant κ 3% low and 37% (76 cases); Tauc gap 13% low and 23% (31 cases, and 1 with no value). Over amorphous materials of all sorts, they were 1% high and 2% for 50 bond lengths, and 1% high and 13% for 53 coordination numbers. No formation energy or thermal conductivity was compared.", "properties": {"density": {"bar": "met", "least_change_taken_as_resolved": "12%"}, "Young's modulus": {"bar": "missed, with an error in a change of 21% (23% among films), against a bar of 11% and 64% for predicting no change", "least_change_taken_as_resolved": "26%"}, "refractive index": {"bar": "missed, with an error in a change of 4.1% among films, against a bar of 3.5% and 19% for predicting no change", "least_change_taken_as_resolved": "7%"}, "dielectric constant κ": {"bar": "missed, with an error in a change of 37% (45% among films), against a bar of 15% and 90% for predicting no change", "least_change_taken_as_resolved": "57%"}, "Tauc gap": {"bar": "missed, with an error in a change of 23%, against a bar of 9% and 39% for predicting no change", "least_change_taken_as_resolved": "26%"}, "mean bond length": {"bar": "missed, with an error in a change of 2.7% among films, against a bar of 2% and 22% for predicting no change", "least_change_taken_as_resolved": "4%"}, "mean coordination number": {"bar": "missed, with an error in a change of 13% (15% among films), against a bar of 10% and 69% for predicting no change", "least_change_taken_as_resolved": "17%"}}}, "atoms_in_the_cell": {"Ba": 9, "Ga": 1, "Nb": 5, "O": 63, "Ti": 20}, "density_g_per_cm3": 4.425, "youngs_modulus_gpa": 75.687, "mean_coordination": 6.086, "mean_bond_length_angstrom": 2.237, "formation_energy_ev_per_atom": -3.273, "static_dielectric_constant": 20.719, "refractive_index": 2.099, "tauc_gap_ev": 4.349, "bulk_modulus_gpa": 64.612, "shear_modulus_gpa": 29.004, "electronic_dielectric_constant": 4.206, "hse06_gap_between_levels_at_gamma_ev": 4.411, "failures": [], "structure_from_the_learned_potential": {"cubic_cell_side_angstrom": 11.212, "positions_angstrom": {"Ba": [[1.146, 1.501, 7.988], [9.044, 6.325, 1.041], [5.614, 8.985, 0.145], [1.799, 7.838, 1.417], [9.495, 1.809, 1.669], [7.549, 1.169, 5.217], [8.214, 8.64, 7.859], [2.119, 3.907, 3.656], [4.37, 7.132, 6.801]], "Ga": [[6.786, 6.226, 9.893]], "Nb": [[0.833, 4.138, 0.076], [5.077, 7.482, 3.456], [0.956, 0.313, 4.494], [2.415, 0.536, 1.173], [9.403, 9.732, 2.686]], "O": [[0.047, 5.003, 5.407], [2.684, 8.843, 7.659], [9.748, 5.826, 8.966], [0.648, 10.32, 6.047], [3.25, 2.354, 5.615], [9.208, 7.698, 5.511], [7.45, 4.753, 10.855], [1.104, 10.304, 9.098], [3.726, 8.463, 4.216], [3.535, 2.911, 8.51], [9.76, 2.034, 8.075], [5.309, 10.705, 5.253], [3.559, 0.157, 7.588], [1.915, 2.725, 10.541], [8.31, 8.157, 2.8], [5.559, 1.48, 9.785], [4.798, 4.24, 2.248], [3.118, 8.825, 10.505], [6.803, 2.452, 1.152], [6.375, 7.704, 5.003], [0.263, 5.95, 11.052], [10.727, 8.342, 8.132], [10.477, 3.523, 10.329], [2.622, 5.067, 0.569], [2.878, 11.051, 4.595], [1.19, 6.26, 3.307], [5.365, 1.714, 6.821], [9.587, 5.888, 3.653], [7.153, 3.5, 8.567], [10.696, 11.105, 3.455], [11.062, 8.363, 10.763], [8.169, 10.96, 3.232], [2.811, 4.866, 6.545], [5.047, 6.339, 10.465], [6.827, 6.252, 8.0], [0.414, 4.063, 7.89], [9.587, 10.706, 9.403], [5.083, 0.709, 2.905], [5.115, 9.946, 8.938], [1.667, 1.263, 2.737], [4.361, 6.941, 1.74], [0.742, 0.017, 0.41], [1.01, 7.334, 5.96], [4.46, 5.777, 4.37], [5.54, 4.394, 6.334], [7.67, 7.725, 10.363], [5.676, 9.197, 2.715], [3.188, 0.431, 10.362], [9.614, 10.171, 0.931], [8.221, 1.817, 10.453], [3.164, 10.251, 1.906], [9.261, 2.987, 4.119], [10.936, 8.453, 3.246], [6.686, 6.032, 2.958], [7.311, 0.167, 7.891], [7.588, 5.191, 5.163], [9.019, 4.218, 6.854], [1.356, 6.467, 8.456], [4.953, 3.711, 10.775], [6.126, 2.925, 3.899], [0.266, 3.651, 1.704], [0.606, 1.825, 5.329], [3.754, 1.994, 1.091]], "Ti": [[4.111, 3.332, 6.862], [3.049, 9.939, 9.221], [8.642, 0.968, 8.954], [9.992, 3.965, 8.551], [6.778, 3.106, 10.494], [11.116, 6.947, 9.408], [4.014, 0.613, 5.919], [11.0, 10.117, 10.442], [11.164, 6.941, 4.294], [1.172, 5.488, 6.854], [3.75, 2.3, 10.309], [4.502, 10.35, 3.549], [5.492, 0.42, 8.348], [0.961, 8.847, 7.107], [5.955, 4.762, 4.057], [5.393, 2.426, 2.213], [4.374, 5.323, 0.659], [7.191, 4.672, 7.187], [8.034, 7.092, 4.364], [9.455, 4.467, 4.954]]}}, "structure_relaxed_by_dft": {"cubic_cell_side_angstrom": 11.192, "positions_angstrom": {"Ba": [[1.133, 1.497, 7.971], [9.051, 6.318, 1.05], [5.615, 8.978, 0.139], [1.804, 7.816, 1.411], [9.489, 1.787, 1.639], [7.548, 1.176, 5.209], [8.192, 8.608, 7.849], [2.108, 3.894, 3.661], [4.36, 7.117, 6.786]], "Ga": [[6.798, 6.199, 9.88]], "Nb": [[0.833, 4.122, 0.08], [5.081, 7.475, 3.43], [0.948, 0.32, 4.484], [2.426, 0.524, 1.172], [9.383, 9.713, 2.666]], "O": [[0.03, 5.016, 5.412], [2.688, 8.829, 7.633], [9.721, 5.814, 8.955], [0.63, 10.32, 6.054], [3.25, 2.353, 5.59], [9.199, 7.7, 5.508], [7.458, 4.728, 10.845], [1.107, 10.263, 9.062], [3.722, 8.448, 4.206], [3.523, 2.91, 8.492], [9.726, 2.041, 8.042], [5.309, 10.686, 5.247], [3.54, 0.172, 7.576], [1.899, 2.689, 10.524], [8.277, 8.148, 2.804], [5.546, 1.483, 9.758], [4.788, 4.239, 2.259], [3.117, 8.796, 10.481], [6.8, 2.438, 1.165], [6.37, 7.695, 5.009], [0.253, 5.93, 11.037], [10.7, 8.321, 8.135], [10.459, 3.51, 10.301], [2.615, 5.049, 0.567], [2.868, 11.026, 4.601], [1.203, 6.25, 3.314], [5.364, 1.719, 6.807], [9.564, 5.89, 3.649], [7.108, 3.503, 8.556], [10.679, 11.075, 3.436], [11.063, 8.341, 10.756], [8.155, 10.952, 3.205], [2.798, 4.859, 6.522], [5.053, 6.319, 10.454], [6.809, 6.242, 7.989], [0.419, 4.052, 7.87], [9.587, 10.687, 9.357], [5.044, 0.713, 2.905], [5.101, 9.922, 8.909], [1.672, 1.255, 2.737], [4.353, 6.931, 1.727], [0.754, 0.008, 0.396], [1.007, 7.334, 5.966], [4.452, 5.783, 4.367], [5.52, 4.394, 6.309], [7.67, 7.71, 10.361], [5.676, 9.186, 2.713], [3.195, 0.415, 10.359], [9.597, 10.148, 0.903], [8.206, 1.794, 10.425], [3.162, 10.212, 1.909], [9.229, 2.993, 4.091], [10.909, 8.431, 3.231], [6.668, 6.042, 2.944], [7.3, 0.15, 7.859], [7.565, 5.183, 5.145], [8.994, 4.225, 6.842], [1.368, 6.451, 8.462], [4.95, 3.695, 10.767], [6.103, 2.911, 3.904], [0.258, 3.653, 1.709], [0.599, 1.839, 5.315], [3.742, 1.998, 1.086]], "Ti": [[4.096, 3.337, 6.846], [3.048, 9.916, 9.195], [8.627, 0.959, 8.921], [9.973, 3.969, 8.534], [6.769, 3.079, 10.485], [11.1, 6.936, 9.4], [4.01, 0.623, 5.908], [10.983, 10.092, 10.421], [11.152, 6.932, 4.297], [1.165, 5.49, 6.85], [3.741, 2.292, 10.292], [4.487, 10.319, 3.563], [5.487, 0.42, 8.316], [0.955, 8.855, 7.114], [5.929, 4.753, 4.035], [5.378, 2.418, 2.215], [4.368, 5.311, 0.66], [7.168, 4.662, 7.166], [8.015, 7.087, 4.366], [9.427, 4.47, 4.941]]}}, "run_times": ["melt and quench on the learned potential PET-MAD-S 1.6 (with VASP's single points, to correct its pressure), 6 runs (98 to 103 atoms): 7,262 to 10,063 s each on 4 vCPUs (AMD EPYC, Intel Xeon).", "r²SCAN+rVV10 relaxation in VASP, 6 runs (98 to 103 atoms): 616 to 18,649 s each on 16 vCPUs (AMD EPYC, Intel Xeon).", "r²SCAN response to a field in VASP, 3 runs (98 to 103 atoms): 1,390 to 5,166 s each on 16 vCPUs (AMD EPYC, Intel Xeon).", "r²SCAN+rVV10 force constants in VASP, 3 runs (98 to 103 atoms): 1,656 to 2,488 s each on 16 vCPUs (AMD EPYC).", "r²SCAN+rVV10 elastic constants in VASP, 5 runs (98 to 103 atoms): 2,568 to 5,555 s each on 16 vCPUs (AMD EPYC).", "HSE06 levels in VASP, 3 runs (98 to 103 atoms): 284 to 473 s each on 16 vCPUs (AMD EPYC, Intel Xeon).", "r²SCAN optical spectrum in VASP, 3 runs (98 to 103 atoms): 991 to 1,329 s each on 16 vCPUs (AMD EPYC)."]}